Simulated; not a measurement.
{"formula": "NbS", "space_group": "Cm", "property": "Bader charges", "method": {"name": "r²SCAN, with Bader's analysis of the density", "program": "our DFT code", "known_error": "In our tests on over 100 crystals, our DFT code's and VASP's mean charges of an element differed by 0.01 e in the median, and by about 0.3 e at most, in perchlorates, where our DFT code's match a calculation with all the electrons."}, "notes": ["Sites are numbered by element in the order of the structure's list, and are given only where an element's atoms differ by 0.05 e or more.", "A Bader charge is not an oxidation state: in a salt it's usually smaller, and in an alloy it also counts how the atoms share the space.", "Our own script averages the atoms' charges, and gives any maximum of the density on a bond between two like atoms of a non-metal or metalloid to those atoms.", "Electrons between the atoms, as in an electride, count as an atom's unless the density has a maximum there."], "values": {"mean_charges_e": {"Nb": 1.14, "S": -1.14}, "charges_of_unlike_sites_e": {"Nb1": 1.1, "Nb2": 1.18}, "mean_basin_volumes_Å3": {"Nb": 15.3, "S": 18.2}}, "structure": {"cell": {"a": 8.633, "b": 3.26, "c": 4.904, "beta": 104.12}, "sites": [["Nb", "2a", 0, 0, 0], ["Nb", "2a", 0.3593, 0, 0.4496], ["S", "2a", 0.0802, 0, 0.5444], ["S", "2a", 0.7318, 0, 0.0793]], "relaxed_in": "r²SCAN", "starting_structure": "a calculated one from the Alexandria database"}, "ground_state": {"method": "r²SCAN", "program": "our DFT code", "energy_above_hull_meV_per_atom": 92, "magnetic_order": "none"}, "notes_on_the_results": {"notes": ["The remaining notes are on the crystal's structure and ground state.", "Another structure of this formula, a measured one (COD 1539266) in space group P6_3/mmc, lies 13 meV per atom below the crystal."]}, "run_times": {"this_property": ["Our DFT code, r²SCAN single point with Bader charges (4 atoms, 3,240 k-points): 14 s on 16 vCPUs (Intel Xeon)."]}}